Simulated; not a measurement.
{"formula": "ZnIn2Te4", "space_group": "P-42m", "property": "piezoelectric response", "method": {"name": "r²SCAN+rVV10, from the Berry phases and stresses of strained cells, the Born charges and the vibrations at Γ, at 0 K, with the response to a field in r²SCAN", "program": "dft", "known_error": "In our tests of r²SCAN on three crystals like wurtzite, d₃₃ was 2 to 20% from the measured one, and a soft crystal's coefficients, or those whose electrons' and atoms' parts largely cancel, can be much further off."}, "notes": ["The coefficients are the independent ones of one domain, in Voigt's notation, with x along a and y in the plane of a and b. e is for a held strain, and d for a free crystal. Both change sign in the inverted crystal.", "The values leave out spin–orbit coupling.", "The remaining notes are on the crystal's structure and ground state.", "Without spin–orbit coupling, a narrow gap in r²SCAN+rVV10 of a compound of Sb, Te, Hg or Tl can be too wide as well as too narrow.", "With spin–orbit coupling a gap in r²SCAN+rVV10 is usually too narrow, so it needn't be nearer the real one than the gap without."], "caution": "Some of these results are doubtful; see the notes after them.", "structure": {"cell": {"a": 6.19, "c": 6.115}, "sites": [["Zn", "1a", 0, 0, 0], ["In", "2f", 0.5, 0, 0.5], ["Te", "4n", 0.2647, 0.2647, 0.2139]], "relaxed_in": "r²SCAN+rVV10", "starting_structure": "a calculated one from the Alexandria database"}, "values": {"largest_longitudinal_e_C_per_m2": 0.18, "largest_longitudinal_d_pC_per_N": 3.5, "largest_shear_d_pC_per_N": 7.0, "size_of_hydrostatic_d_pC_per_N": 0.0, "largest_longitudinal_g_mV_m_per_N": 33.3, "largest_thickness_coupling_k2_percent": 0.4, "largest_shear_thickness_coupling_k2_percent": 1.0, "largest_clamped_film_e31f_C_per_m2": 0.17, "largest_harvesting_figure_GPa": 0.29, "e_C_per_m2": {"e14": 0.15, "e36": 0.17}, "d_pC_per_N": {"d14": 5.7, "d36": 7.0}, "elastic_constants_GPa": {"C11": 49.2, "C12": 26.5, "C13": 27.7, "C33": 49.6, "C44": 25.9, "C66": 24.8}}, "ground_state": {"method": "r²SCAN+rVV10", "program": "dft", "energy_above_hull_meV_per_atom": 0, "magnetic_order": "none"}, "notes_on_the_results": {"notes": ["The longitudinal e is largest in size along (x, y, z) = (0.58, 0.58, 0.58), at +0.18 C/m². Of that, −0.56 comes from the electrons with the atoms held, and +0.74 from the atoms' shifts.", "A plate's most nearly longitudinal thickness vibration has a coupling k² of up to 0.4%, with the plate's normal along (x, y, z) = (0.58, 0.58, 0.58). Along it, the static permittivity with the cell held is 11.9, and the stiffness against stretching is 69 GPa. A shear thickness vibration's k² is up to 1.0%, with the normal along (x, y, z) = (0.71, 0.00, 0.70). Its motion is along (x, y, z) = (0.00, 1.00, 0.00), with an e of 0.16 C/m² in size and a stiffness at zero field of 25.4 GPa. The static permittivity along that normal is 11.9.", "In a film that its substrate holds in the plane, the transverse coefficient e₃₁,f, which is the charge on its faces for a stretch in the plane, is up to 0.17 C/m² in size, with the film's normal along c. With that normal, e₃₁,f is −0.17 C/m² for a stretch along (x, y, z) = (0.71, −0.71, 0.00), against +0.17 for one across that. Of the −0.17, +0.42 comes from the electrons with the atoms held, and −0.59 from the atoms' shifts, to which the vibration at 141 cm⁻¹ (61% Zn and 39% Te, by kinetic energy) gives −0.34. The harvesting figure e₃₁,f²/ε is up to 0.29 GPa, with the normal along c, where the film's relative permittivity is 11.8.", "In size, the largest longitudinal d is 3.5 pC/N, along (x, y, z) = (0.58, 0.58, 0.58). The largest voltage coefficient g of a plate with electrodes on its faces, which is d over the free crystal's permittivity, both along its normal, is 33.3 mV m/N, along (x, y, z) = (0.58, 0.58, 0.58). The largest shear coefficient of any cut is 7.0 pC/N in size, with the field along c, and the shear in the plane normal to the field. The crystal isn't polar, so an equal pressure on all sides gives no polarisation.", "The electrons' and the atoms' parts largely cancel, so e and the figures that follow from it are rough."]}, "run_times": {"this_property": ["r²SCAN+rVV10 finite-difference Γ-point phonons with their ground state (7 atoms, 5×5×5 k-mesh): 54 s on 16 vCPUs (Intel Xeon).", "r²SCAN DFPT permittivity and Born charges with their ground state (7 atoms, 5×5×5 k-mesh, 7×7×7 k-mesh for the density and further k-points of its own for the field's response): 21 s on 16 vCPUs (AMD EPYC).", "r²SCAN+rVV10 single point with Berry-phase polarisation, 5 runs (7 atoms, 6×6×6 k-mesh): 22 to 74 s each on 4 vCPUs (Intel Xeon), summing to 3.7 min.", "Together these used 35 vCPU-minutes."]}}